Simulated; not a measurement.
{"formula": "ScTi2ZnN", "space_group": "P4/mmm", "property": "a calculation that gave no result", "of": {"calculation": "magnetocrystalline anisotropy", "settings": {"functional": "r2SCAN", "self-consistent": false}}, "method": {"name": "magnetocrystalline anisotropy, for the crystal as relaxed in r²SCAN", "program": "dft"}, "caution": "The crystal's structure or ground state is in some doubt; see the notes after the results.", "structure": {"cell": {"a": 4.11, "c": 4.338}, "sites": [["Sc", "1a", 0, 0, 0], ["Ti", "2e", 0, 0.5, 0.5], ["Zn", "1c", 0.5, 0.5, 0], ["N", "1b", 0, 0, 0.5]], "relaxed_in": "r²SCAN", "starting_structure": "a calculated one from the Alexandria database"}, "ground_state": {"method": "r²SCAN", "program": "dft", "energy_above_hull_meV_per_atom": 45, "magnetic_order": "antiferromagnetic"}, "notes_on_the_results": {"notes": ["The anisotropy is not settled, since the spins' response to spin–orbit coupling could not be solved.", "The remaining notes are on the crystal's structure and ground state.", "Only some starts reach its moments, and DFT often gives such a metal moments that the real one lacks, so this one's may not be real."]}, "run_times": {"this_calculation": ["r²SCAN single point with force-theorem magnetic anisotropy, stopped by an error (10 atoms, 405 k-points, spin-polarised): 21 s on 16 vCPUs (AMD EPYC)."]}}